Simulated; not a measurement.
{"formula": "FeCo4", "space_group": "C2/m", "property": "relaxed structure and formation energy", "method": {"name": "r²SCAN", "program": "dft", "known_error": "On magnetic metals in our tests, it missed measured formation enthalpies by 0.08 eV per atom and volumes by 2% on average. Its competing phases and elements may have used any of our builds. Put on one zero, their energies agreed within 0.13 meV per atom in nine of ten, but about one magnetic run in fifty ended in another state."}, "notes": ["A learned potential took the relaxation's first steps, and DFT finished it. No distortion of lower symmetry was looked for, except any that an order of spins or orbitals brings, so the crystal may be unstable against one.", "The hull is built from a list of measured and predicted phases of these elements, in the same method. Most of those were relaxed by a learned potential and then loosely by DFT, which in a few left the potential's cell as it was.", "In our tests the cohesive energies of 22 transition metals missed by 0.4 eV per atom on average, and a compound carries its elements' errors in proportion.", "The states at the Fermi level are averaged over about 0.1 eV.", "A label such as Co1 counts that element's sites, in the structure's order.", "The formation energy is relative to ferromagnetic bcc Fe and ferromagnetic fcc Co (lower in r²SCAN than its usual form).", "Our list of phases has no other structure of this formula, so none was compared.", "r²SCAN puts the magnetic metals Cr, Fe and Co too low in energy beside many of their compounds, so one that has been made can seem unstable, most of all where that element is among its competing phases. In our tests, the formation energies of CoSb, Co₂P, Zr₂Co, HfCo₂, FeGe, FeSi and Cr₃Si lay about 0.1 to 0.2 eV per atom above measured ones, but those of Pt's alloys with Cr or Fe (CrPt₃, FePt, FePt₃ and Fe₃Pt) lay about as far below.", "r²SCAN can give a metal moments that are too large, or that the real one lacks, and can choose the wrong order."], "structure": {"cell": {"a": 11.601, "b": 3.975, "c": 2.437, "beta": 98.12}, "sites": [["Fe", "2a", 0, 0, 0], ["Co", "4i", 0.2007, 0, 0.8078], ["Co", "4i", 0.4, 0, 0.6041]], "relaxed_in": "r²SCAN", "before_relaxation": {"source": "a calculated one from the Alexandria database", "space_group": "C2/m", "cell": {"a": 11.54, "b": 4.016, "c": 2.456, "beta": 100.52}, "sites": [["Fe", "2a", 0, 0, 0], ["Co", "4i", 0.1995, 0, 0.8727], ["Co", "4i", 0.3972, 0, 0.6023]]}}, "values": {"formation_energy_eV_per_atom": -0.064, "energy_above_hull_meV_per_atom": 24, "cohesive_energy_eV_per_atom": 4.78, "band_gap_eV": 0.0, "states_at_fermi_level_per_eV_per_atom": 0.77, "unenhanced_sommerfeld_coefficient_mJ_per_K2_per_mol_of_atoms": 1.82, "density_g_per_cm3": 8.7, "volume_Å3_per_atom": 11.13, "magnetic_order": "ferromagnetic", "kind_of_order_is_decided_in_this_method": true, "net_moment_μB_per_formula_unit": 10.49, "dimensions_of_bonding": 3, "is_polar": false, "nearest_neighbours_Å": {"Co–Co": 2.42, "Fe–Co": 2.43}, "neighbours": {"Fe": "12 Co (6 at 2.43 to 2.44 and 6 at 2.82 to 2.83 Å) and 2 Fe at 2.44 Å", "Co1": "12 Co (7 at 2.42 to 2.45 and 5 at 2.80 to 2.83 Å) and 2 Fe at 2.44 and 2.83 Å", "Co2": "4 Fe (2 at 2.43 and 2 at 2.82 Å) and 10 Co (6 at 2.43 to 2.45 and 4 at 2.80 Å)"}, "lowest_mixture_of_other_formulas": [{"formula": "Co", "share_of_atoms": 0.533}, {"formula": "Fe3Co4", "space_group": "I4/mmm", "share_of_atoms": 0.467, "formation_energy_eV_per_atom": -0.189, "structure_is_from": "Alexandria"}], "energy_above_that_mixture_meV_per_atom": 24}, "measured": ["Measured on Fe0.2Co0.8 (alloy): saturation moment per atom 1.95 μB."], "run_times": {"relaxation_and_ground_state": ["The learned potential PET-OMat, first guess at the structure, which DFT may not use (5 atoms): 8 s on 4 vCPUs (Intel Xeon).", "r²SCAN single point, 11 runs (5 atoms): from 11 s (160 k-points, spin-polarised) to 22 s (630 k-points, spin-polarised, light settings) on 4 vCPUs (AMD EPYC), summing to 3.2 min.", "r²SCAN single point, 22 runs (spin-polarised): from 6 s (10 atoms, 315 k-points, light settings) to 54 s (20 atoms, 168 k-points, light settings) on 16 vCPUs, summing to 4.5 min.", "r²SCAN relaxation, 5 runs (spin-polarised): from 18 s (5 atoms, 1,620 k-points, 5 steps) to 49 s (20 atoms, 192 k-points, 6 steps) on 16 vCPUs, summing to 2.0 min.", "r²SCAN single point with band energies, 2 runs (5 atoms, 1,620 k-points, bands at 507 k-points, spin-polarised): 12 to 26 s each on 16 vCPUs.", "Together these used 2.1 vCPU-hours."]}}